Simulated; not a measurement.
{"formula": "Ba3Pd2Sb4", "space_group": "C2/m", "property": "relaxed structure and formation energy", "method": {"name": "r²SCAN+rVV10", "program": "dft"}, "notes": ["A learned potential took the relaxation's first steps, and DFT finished it. No distortion of lower symmetry was looked for, except any that an order of spins or orbitals brings, so the crystal may be unstable against one.", "The values with spin–orbit coupling rest on a further run, with no atom moved. All the others leave it out.", "The hull is built from a list of measured and predicted phases of these elements, in the same method. Most of those were relaxed by a learned potential and then loosely by DFT, which in a few left the potential's cell as it was.", "In our tests the cohesive energies of 22 transition metals missed by 0.4 eV per atom on average, and a compound carries its elements' errors in proportion.", "The states at the Fermi level are averaged over about 0.1 eV.", "A label such as Ba1 counts that element's sites, in the structure's order.", "The formation energy is relative to bcc Ba, fcc Pd (ferromagnetic in r²SCAN+rVV10, unlike the real metal; the moments lower that metal by about 10 meV per Pd atom) and rhombohedral Sb."], "values": {"formation_energy_eV_per_atom": -0.972, "energy_above_hull_meV_per_atom": 60, "cohesive_energy_eV_per_atom": 3.94, "band_gap_eV": 0.0, "states_at_fermi_level_per_eV_per_atom": 0.39, "unenhanced_sommerfeld_coefficient_mJ_per_K2_per_mol_of_atoms": 0.92, "density_g_per_cm3": 6.79, "volume_Å3_per_atom": 30.2, "magnetic_order": "none", "formation_energy_with_spin_orbit_eV_per_atom": -0.972, "band_gap_with_spin_orbit_eV": 0.0, "states_at_fermi_level_with_spin_orbit_per_eV_per_atom": 0.4, "dimensions_of_bonding": 3, "is_polar": false, "nearest_neighbours_Å": {"Pd–Sb": 2.65, "Ba–Sb": 3.52}, "neighbours": {"Ba1": "8 Sb (4 at 3.56, 2 at 3.59 and 2 at 3.87 Å) and 4 Pd at 4.07 Å", "Ba2": "8 Sb at 3.52 to 3.72 Å, 4 Pd (2 at 3.54, 1 at 3.64 and 1 at 3.75 Å) and 1 Ba at 3.57 Å", "Pd": "4 Sb (2 at 2.65, 1 at 2.67 and 1 at 2.78 Å), 6 Ba at 3.54 to 4.07 Å and 2 Pd at 3.77 Å", "Sb1": "3 Pd (2 at 2.65 and 1 at 2.78 Å) and 6 Ba at 3.59 to 3.72 Å", "Sb2": "1 Pd at 2.67 Å, 2 Sb at 3.04 Å and 6 Ba at 3.52 to 3.87 Å"}, "lowest_mixture_of_other_formulas": [{"formula": "BaPd2Sb2", "space_group": "P4/nmm", "share_of_atoms": 0.37, "formation_energy_eV_per_atom": -0.873, "structure_is_from": "the Materials Project"}, {"formula": "Ba5Sb4", "space_group": "Cmce", "share_of_atoms": 0.333, "formation_energy_eV_per_atom": -1.316, "structure_is_from": "the Materials Project"}, {"formula": "BaPdSb2", "space_group": "Cmcm", "share_of_atoms": 0.296, "formation_energy_eV_per_atom": -0.915, "structure_is_from": "the Materials Project"}], "energy_above_that_mixture_meV_per_atom": 60}, "structure": {"cell": {"a": 12.696, "b": 4.796, "c": 9.499, "beta": 109.98}, "sites": [["Ba", "2a", 0, 0, 0], ["Ba", "4i", 0.3883, 0, 0.3237], ["Pd", "4i", 0.3125, 0, 0.6601], ["Sb", "4i", 0.1249, 0, 0.4007], ["Sb", "4i", 0.2806, 0, 0.9235]], "relaxed_in": "r²SCAN+rVV10", "before_relaxation": {"source": "a calculated one from the Alexandria database", "space_group": "C2/m", "cell": {"a": 12.811, "b": 4.862, "c": 9.61, "beta": 109.69}, "sites": [["Ba", "2a", 0, 0, 0], ["Ba", "4i", 0.3864, 0, 0.3213], ["Pd", "4i", 0.3138, 0, 0.6597], ["Sb", "4i", 0.1251, 0, 0.402], ["Sb", "4i", 0.2807, 0, 0.9233]]}}, "notes_on_the_results": {"notes": ["Another structure of this formula, one from Alexandria in space group C2/m too but with its atoms arranged differently, lies 47 meV per atom below the crystal. That structure has a formation energy of −1.019 eV per atom and 31.2 Å³ per atom, and is listed with 9 atoms in its primitive cell. On its own mesh of k-points, that structure's gap is zero in r²SCAN+rVV10.", "No lower state came from starting with parallel or opposed spins."], "on_the_method": {"known_error": "On compounds with a large volume per atom in our tests, it missed measured formation enthalpies by 0.06 eV per atom and volumes by 1.7% on average. Its competing phases and elements may have used any of our builds. Put on one zero, their energies agreed within 0.13 meV per atom in nine of ten, but about one magnetic run in fifty ended in another state."}}, "run_times": {"relaxation_and_ground_state": ["The learned potential PET-MAD, first guess at the structure, which DFT may not use (9 atoms): 14 s on 4 vCPUs (AMD EPYC).", "r²SCAN+rVV10 single point, 4 runs (9 atoms): from 19 s (36 k-points, spin-polarised) to 32 s (120 k-points, light settings) on 4 vCPUs (Intel Xeon), summing to 99 s.", "r²SCAN+rVV10 single point, 8 runs: from 9 s (9 atoms, 120 k-points, spin-polarised, light settings) to 24 s (18 atoms, 72 k-points, spin-polarised, light settings) on 16 vCPUs, summing to 2.1 min.", "r²SCAN+rVV10 relaxation (9 atoms, 144 k-points, 5 steps): 16 s on 16 vCPUs (Intel Xeon).", "r²SCAN+rVV10 single point with band energies (9 atoms, 192 k-points, bands at 252 k-points): 12 s on 16 vCPUs (AMD EPYC).", "r²SCAN+rVV10 single point with density of states (9 atoms, 81 k-points, 648-point k-mesh for the density of states): 17 s on 16 vCPUs (Intel Xeon).", "r²SCAN+rVV10+SOC single point with density of states (9 atoms, 81 k-points, 648-point k-mesh for the density of states): 78 s on 16 vCPUs (Intel Xeon).", "Together these used 74 vCPU-minutes."]}}